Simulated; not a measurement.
{"formula": "Y3ScO6", "space_group": "R-3", "property": "point defect", "of": {"defect": "N on O's site", "site": ["O", "18f", 0.0274, 0.2092, 0.4033]}, "method": {"name": "r²SCAN supercell at one k-point, searched from several starting structures in PBEsol, relaxed in VASP, given its energies by single points in our DFT code, corrected for its size, and set against HSE06's band edges, with VASP's changes of energy in a larger supercell of 180 atoms", "program": "VASP 6.6.1 for the supercells' structures, with our DFT code for their energies, our DFT code for the band edges and the permittivity, and pydefect 0.10.1 for the correction", "known_error": "Twenty-four acceptors' levels were 0.26 eV from measured ones on average, and mostly too deep; formation energies were 0.5 eV off for Schottky and Frenkel pairs, nearly all in halides, and a like calculation of neutral oxygen vacancies was 0.8 eV off; those tests had no larger supercell, with which 21 acceptors' error fell from 0.22 to 0.16 eV. All those tests but the oxygen vacancies' had VASP's energies for the supercells, and not our DFT code's. The cells weren't relaxed again in our DFT code, which would usually change the energies only slightly. A capture's relaxation and emission peak are more sensitive to that."}, "notes": ["Only the nearest neighbours are listed, so longer bonds may be left out. An element's sites are numbered in the order in which the structure lists them. HSE06 often makes so wide a gap too narrow, by a few tenths of an eV or, in the widest, by over 2 eV, so levels may lie further from one edge or both than is given, and one just inside the true gap may be missed. The edges' error also passes into the formation energies of charged states, and of those with a shallow or localised carrier.", "The remaining notes are on the crystal's structure and ground state.", "The gap in r²SCAN is typically 20 to 30% too narrow, by our tests."], "caution": "Some of these results are doubtful; see the notes after them.", "values": {"host_band_gap_eV": 6.22, "stable_charges": null, "transition_levels": [{"charges": "+3/+2", "above_valence_band_eV": 0.98, "below_conduction_band_eV": 5.24}, {"charges": "+2/+1", "above_valence_band_eV": null, "below_conduction_band_eV": null}, {"charges": "+1/0", "above_valence_band_eV": null, "below_conduction_band_eV": null}, {"charges": "0/-1", "above_valence_band_eV": 2.36, "below_conduction_band_eV": 3.85}], "formation_energy_with_fermi_level_at_valence_band_top_eV": {"+3": -1.79, "+2": -0.81, "+1": null, "0": 2.52, "-1": 4.88}, "formation_energy_with_fermi_level_in_mid_gap_eV": 1.77, "growth_for_these_energies": {"favours_the_defect": "most", "chemical_potentials_from_elements_at_0_K_eV": {"N": -1.03, "O": -4.24}, "in_equilibrium_with": ["N₂ gas at 1000 K and 1 bar", "solid Y₂O₃ from the Materials Project", "solid ScN from the Materials Project"]}, "unpaired_electrons": {"+3": 0, "+2": 1, "+1": 0, "0": 1, "-1": 0}, "capture_of_a_carrier": {"charge_before": 0, "captures": "electron", "zero_phonon_line_eV": 3.85, "relaxation_energy_eV": null, "mean_phonon_energy_meV": null, "huang_rhys_factor": null, "classical_barrier_to_nonradiative_capture_eV": null, "emission_peak_if_radiative_eV": null, "emission_width_at_300_K_eV": null}}, "structure": {"cell": {"a": 9.444, "c": 10.956}, "sites": [["Y", "18f", 0.0412, 0.267, 0.2058], ["Sc", "3a", 0, 0, 0], ["Sc", "3b", 0, 0, 0.5], ["O", "18f", 0.0278, 0.1856, 0.8797], ["O", "18f", 0.0274, 0.2092, 0.4033]], "relaxed_in": "r²SCAN", "starting_structure": "a calculated one from the Materials Cloud three-dimensional crystals database, as copied in the data set Massive Atomic Diversity"}, "ground_state": {"method": "r²SCAN", "program": "our DFT code", "energy_above_hull_meV_per_atom": 0, "magnetic_order": "none"}, "notes_on_the_results": {"notes": ["Charges from +3 to −1 were calculated, in a supercell of 80 atoms whose images lie 11.0 Å apart. There, at one mean-value k-point, away from Γ, VASP relaxed 73 defect structures with PBEsol, and then, with r²SCAN, the best at each charge that the defect held. A relaxation stops, often at its first step in the second functional, once it is predicted to gain under 4 meV more in the first or 8 meV in the second, and that gain is counted. One that runs out of steps may have up to 50 meV left. The size correction (after Kumagai and Oba) uses a static permittivity of 12.2 to 13.6 by axis. Each of two sites of O had its own search through the charges. The numbers here are for the site O2, on which the defect costs least in r²SCAN, to within 0.05 eV, at a charge of 0.", "Aligned by the mean electrostatic potential, HSE06's valence-band top lies 0.74 eV below r²SCAN's, and its conduction-band bottom 0.29 eV above r²SCAN's, whose gap is 5.19 eV with the supercell's settings. Unless it is said below, a deep level stays put while those edges move, so its depth changes by that edge's shift.", "The formation energies and levels are from single points in our DFT code with r²SCAN, at the same k-point, on the structures that VASP relaxed: the perfect cell's and the defect's at charges of +3, +2, +1, 0 and −1. The elements' energies are our DFT code's too, as the chemical potentials are. The structures, the spins, the orbitals that decide which states count, the changes in the larger supercell and the relaxation that follows a capture are VASP's. So are r²SCAN's own gap and band edges above, and the energy by which the perfect crystal traps a carrier, which therefore compares only roughly with the energies here. Any other structure's energy is VASP's, plus the two codes' difference at the nearest of those charges.", "With r²SCAN, VASP also relaxed the states that are stable or nearly so in a larger supercell, of 180 atoms whose images lie 14.5 Å apart, and corrected them likewise. That changed their energies by −0.08 eV at +3, −0.05 eV at +2, −0.01 eV at +1, 0.00 eV at 0 and −0.01 eV at −1. The results include those changes, while the structures, the relaxation that follows a capture and any other state's energy are the first cell's. Counting from the valence-band top, the first cell alone gave (+3/+2) at 0.95 eV; (+2/0) at 1.64 eV; (0/−1) at 2.37 eV. Not all of that is settled.", "At a charge of −1, it has 1 Sc at 2.05 Å and 3 Y at 2.19 to 2.29 Å, where O had 1 Sc at 2.14 Å and 3 Y at 2.22 to 2.33 Å. At a charge of 0, with one unpaired electron and 69% of the atoms' spin on one N, it has 1 Sc at 2.19 Å and 3 Y at 2.29 to 2.40 Å, where O had 1 Sc at 2.14 Å and 3 Y at 2.22 to 2.33 Å. At a charge of +2, with one unpaired electron and 66% of the atoms' spin on one N, it has 1 O at 1.39 Å and 1 Sc at 2.22 Å, where O had 1 Sc at 2.14 Å and 3 Y at 2.22 to 2.33 Å (of which 3 Y are now 2.65 to 4.29 Å away), and lies 1.8 Å off the site. At a charge of +3, it has 2 O at 1.44 to 1.55 Å, 1 Sc at 2.08 Å and 1 Y at 2.39 Å, where O had 1 Sc at 2.14 Å and 3 Y at 2.22 to 2.33 Å (of which 2 Y are now 3.36 to 3.95 Å away), and lies 1.7 Å off the site.", "At a charge of +1 it or the atoms near it can rearrange, but the best such structure that was found misses being stable by 0.48 eV where it comes nearest: it has 1 O at 1.55 Å, 1 Sc at 2.16 Å and 3 Y at 2.32 to 2.38 Å, where O had 1 Sc at 2.14 Å and 3 Y at 2.22 to 2.33 Å, and lies 0.3 Å off the site, and one O atom has moved 1.2 Å towards the defect's site.", "At a charge of 0 the defect can capture an electron from the conduction-band bottom, which frees 3.85 eV. The energy that the atoms then give to phonons is too sensitive to the small forces that were left on the initial structure, so it isn't given, and nor is what follows from it. Any error in HSE06's gap passes into these energies. The electron is taken from its band's edge, though by this method it first traps itself in this crystal, by 0.56 eV, which would lower the zero-phonon line by as much.", "The levels on the other site are only for information, and are from r²SCAN's energies in the first supercell, counted from HSE06's valence-band top. On O1 it costs 0.09 eV more in mid-gap, and has (+3/+2) at 0.67 eV; (+2/0) at 1.69 eV; (0/−1) at 2.37 eV.", "The closed shell at a charge of +1 came out unstable beside a stable open one, from whose structure it wasn't started. So a lower form or spin of it may have been missed, and its energy and levels aren't settled.", "These numbers aren't settled, and are only for information. The charges that came out stable are +3, +2, 0 and −1. With the Fermi level at the valence-band top, the formation energy came out at 1.33 eV at a charge of +1. Counted from the valence-band top, the runs put the level (+2/0) at 1.67 eV.", "N₂ and O₂ are taken as no richer than at 1000 K and 1 bar, and all else is at 0 K. With the Fermi level less than 0.60 eV above the valence-band top, or less than 1.34 eV below the conduction-band bottom, its energy is below zero, so it would form until it had pushed the Fermi level back."]}, "run_times": {"this_property": ["Our DFT code, r²SCAN single point, 7 runs: from 10 s (20 atoms, 54 k-points) to 1.7 min (80 atoms, 1 k-point, spin-polarised, charged cell) on 4 vCPUs (Intel Xeon), summing to 5.8 min.", "Our DFT code, HSE06 single point with band energies (20 atoms, 3×3×3 k-mesh, bands at 6 k-points): 87 s on 16 vCPUs (AMD EPYC).", "Our DFT code, r²SCAN single point with band energies (20 atoms, 81 k-points, bands at 4 k-points): 8 s on 4 vCPUs (AMD EPYC 9R45).", "Our DFT code, r²SCAN DFPT Γ-point phonons, permittivity and Born charges with their ground state (20 atoms, 54 k-points, further k-points of its own for the field's response): 1.7 min on 16 vCPUs (Intel Xeon).", "pydefect, finite-size charge corrections, 80 runs: 1 to 4 s each on 4 vCPUs, summing to 3.4 min.", "Its runs, timed or not, include those on the perfect crystal, and any on an element, but not those behind its hull of competing phases."]}}